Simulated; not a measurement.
{"formula": "La3AgO6", "space_group": "P2/m", "property": "refractive index and optical absorption", "method": {"name": "r²SCAN by independent particles, moved to HSE06's gap, without excitons, local fields, phonons or spin–orbit coupling", "program": "dft", "known_error": "In our tests on 54 crystals with direct gaps over 1.2 eV, it missed the refractive index measured below the gap by 3% on average, while Abbe numbers were about a quarter too high, and absorption near the edge was often only half the measured."}, "notes": ["r²SCAN misplaces the f levels of La, so the transitions from or to them are unreliable.", "The onsets share the error of HSE06's gap. In our one test on a compound with trivalent Cu, Ag or Au, the mixed-valent AgO, HSE06's gap was a few tenths of an eV narrower than the measured one, though it often overstates other metals' gaps between d levels.", "Coordinates of k are in the reciprocal axes of the conventional cell.", "The remaining notes are on the crystal's structure and ground state.", "In our tests on oxides and fluorides of Cu or Ag that is beyond divalent, the gap in r²SCAN was typically 45 to 65% narrower than HSE06's, which may itself be too wide."], "structure": {"cell": {"a": 3.979, "b": 5.754, "c": 6.978, "beta": 104.16}, "sites": [["Ag", "1a", 0, 0, 0], ["La", "1c", 0, 0, 0.5], ["La", "2n", 0.3854, 0.5, 0.2258], ["O", "2l", 0.5, 0.2538, 0.5], ["O", "4o", 0.1375, 0.2487, 0.8332]], "relaxed_in": "r²SCAN", "starting_structure": "a calculated one, made by putting other elements into a structure from the Materials Project or the Crystallography Open Database and relaxing it with the learned potential PET-OMat"}, "values": {"refractive_index_at_long_wavelengths": 2.22, "electronic_permittivity": 4.94, "refractive_index_at_589_nm": 2.35, "refractive_index_at_589_nm_by_polarisation": {"at 46° from a": 2.06, "at 32° from c": 2.45, "along b": 2.52}, "birefringence_at_long_wavelengths": 0.34, "birefringence_at_589_nm": 0.46, "abbe_number": null, "onset_of_direct_absorption_at_1_per_μm_eV": 2.8, "onset_above_band_gap_eV": 0.33, "onset_of_direct_absorption_at_10_per_μm_eV": 3.23, "direct_absorption_at_589_nm_per_μm": 0, "efficiency_of_an_ideal_solar_cell_0.5_μm_thick_by_direct_absorption_percent": 6.4}, "ground_state": {"method": "r²SCAN", "program": "dft", "energy_above_hull_meV_per_atom": 0, "magnetic_order": "none"}, "notes_on_the_results": {"notes": ["Every transition is moved up by 1.09 eV, which makes the least direct gap 2.62 eV, as in HSE06. The band gap in HSE06 is 2.47 eV, and without phonons nothing is absorbed between the two.", "The transition across r²SCAN's least direct gap, at the zone-boundary point k = (0, 0.5, 0.5), is forbidden or nearly so: its Kane energy 2|p|²/m is under 0.01 eV. The first transition at that point whose mean Kane energy is 1 eV or more lies 2.68 eV higher.", "Some polarisation reaches 1 per μm at 2.78 eV, and at 3.09 eV all of them do, a spread of 0.31 eV. The first polarisation lies along b and the last at 48° from c, 90° apart.", "Up to 10 eV, the mean ε₂, smoothed, has peaks of 4.2 at 3.8 eV, 3.4 at 5.4 eV and 4.9 at 7.5 eV.", "The mean index rises by 0.1388 from 656 to 486 nm, for an Abbe number of 9.7, which doesn't count, since the crystal absorbs at or near those wavelengths.", "Sunlight (AM1.5G) offers 6.6 mA/cm² above the band gap of 2.47 eV, of which a film 500 nm thick on a mirror, with no reflection at its front, absorbs 3.2 by direct transitions. With only the radiative loss of a perfect absorber with that gap, a film's efficiency would be 6.4%.", "In hindsight, the test on AgO probably shows no error of HSE06's.", "The remaining notes are on the crystal's structure and ground state.", "The crystal's relaxation began in space group P-1 with 10 atoms in the primitive cell, and ended within 0.03 Å of the higher symmetry of space group P2/m."]}, "run_times": {"this_property": ["HSE06 single point with band energies (10 atoms, 108 k-points, bands at 6 k-points): 28 s on 16 vCPUs (AMD EPYC).", "r²SCAN single point with independent-particle optics, 2 runs (10 atoms, 108 k-points): 23 s (1 k-point for the optics, 52 empty bands) and 7.0 min (69 empty bands) on 4 vCPUs (AMD EPYC).", "Together these used 37 vCPU-minutes."]}}